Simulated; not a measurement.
{"fragment": "WOCl2", "formula": "WOCl2", "face": "tetragonal WSi₂(112)", "about": "Part of a network of reactions for the thermal atomic layer deposition of WSi2 on itself. The slab was cut from the crystal at rev-vdW-DF2's lattice (a = 3.226, c = 7.858 Å), and is 8.4 Å thick, with its lowest 57% of atoms held and Si outermost. In rev-vdW-DF2 it had the lowest surface energy of 19 endings of 9 low-index faces that aren't polar, each in its smallest cell, at chemical potentials midway between those of the film's equilibria with its two neighbouring solids. In rev-vdW-DF2's tests of this slab with Cl, CO and an adatom, a finer k-mesh than the energies' moved an energy of adsorption by up to 0.005 eV (0.3%), a wider cell (where the site was the same) by 0.04 eV (2.4%), and more held layers by 0.09 eV (5.5%), where the percentages are of those energies' mean size. Its outer atoms shift off their symmetric places, in patterns that lie within 0.02 eV a cell of one another. The film is taken to be this form of the crystal, though it may grow in another, or be amorphous.", "method": "Plane-wave PAW DFT. rev-vdW-DF2 made the structures and vibrations, from starts that learned potentials proposed, and r²SCAN+rVV10, optB88-vdW and RPBE are single points on those structures. optB88-vdW is close kin to rev-vdW-DF2, so their agreement shows little, and RPBE has no dispersion, so it binds large fragments too weakly. A star marks what is adsorbed. Each fragment is alone in its cell on a clean face, where a film that grows is crowded and rough. Energies are electronic, with no zero-point energy unless they say so. The slab is W24Si60, with its lowest 48 atoms held, in a cell of 1.24 nm² by 25 Å, with a dipole correction. Its k-mesh is 2×2 shifted for structures and 3×3 for energies, which are extrapolated from a Gaussian smearing of 0.2 eV. Each energy had a search for lower electronic states. rev-vdW-DF2's also tested for a magnet, and the other methods have spin only where it found one. Free molecules and solids were relaxed in rev-vdW-DF2 too, in cells and meshes of their own, and each method has one cutoff for them and the slab. Atoms count as bonded within 1.22 times the sum of their covalent radii plus 0.1 Å, and hollows of different stacking aren't told apart. Wavenumbers are with the slab held still, so by the reduced mass the stretch of a bond to one of its atoms is too low, by up to about half where that atom is much the lighter.", "search": "The learned potential PET-MAD relaxed 112 starts, which were made by docking it at random sites. It then tried 64 changes to the lowest. Another learned potential relaxed 144 more starts. DFT relaxed 5 of the proposed structures.", "known_errors": ["Against 9 binding energies of H, O and small molecules on Ru, Rh and Ir, derived from measurements, the mean absolute error was 0.33 eV (29% of the mean size) in rev-vdW-DF2, 0.49 (43%) in r²SCAN+rVV10, 0.33 (29%) in optB88-vdW and 0.29 (25%) in RPBE. In rev-vdW-DF2, all of them were too strong. RPBE's error is mostly that of NH₃ and two alkanes, which it binds too weakly or not at all. In rev-vdW-DF2, 7 differences between them of over 0.2 eV (0.61 on average) were 25% off, and 100% had the right sign. So rev-vdW-DF2 missed our pass mark (0.2 eV and 25%, with differences under 50% off and 85% right in sign). Trends between faces are barely tested. No measured case had a halogen, a precursor or a large ligand, or was on Mo or a compound.", "In all 26 whole reactions that were checked against tabulated enthalpies (of metal halides, carbonyls and RuO₄), all four methods put the way from the gaseous precursor to the film too far uphill, by a mean 1.6 to 1.9 eV a molecule (47% to 57% of the mean size). Their spread doesn't show this error, and how it's shared among the steps is unknown.", "A random 75 early fragments were searched again, about three times as hard and from another seed. In rev-vdW-DF2 that found a state over 0.1 eV lower (3% of a mean formation energy) in 6 of them, by at most 0.8 eV. The larger ones among them had had about 50 to 65 starts on PET-MAD, where later ones have 112."], "first_starts_that_became_something_else_on_PET-MAD": {"WOCl* + Cl*": 25, "WCl2* + O*": 2}, "adsorption_energy_eV": {"reaction": "WOCl2(g) → WOCl2*", "unpaired_electrons_in_the_gas": 2, "rev-vdW-DF2": -4.1, "r²SCAN+rVV10": -4.39, "optB88-vdW": -3.97, "RPBE": -2.61, "range": "1.78 eV, 47% of their mean size (0.42 eV without RPBE)", "signs": "agree"}, "formation_energy_eV": {"reaction": "W(solid) + 2 HCl(g) + H2O(g) → WOCl2* + 2 H2(g)", "rev-vdW-DF2": -2.57, "r²SCAN+rVV10": -2.85, "optB88-vdW": -2.77, "RPBE": -1.53, "range": "1.32 eV, 54% of their mean size (0.28 eV without RPBE)", "signs": "agree"}, "desorption": {"about": "Whole, by detailed balance with an ideal gas, assuming that every collision sticks with no barrier, on 15 sites a nm². It may react sooner. The adsorbate's atoms vibrate harmonically on a rigid slab, with imaginary modes and those under 50 cm⁻¹ raised to that, which understates the entropy of what is loosely bound.", "°C": [200, 300, 400], "rev-vdW-DF2_zero_point_change_on_adsorbing_eV": 0.03, "free_energy_of_adsorption_at_10_Pa_eV": {"rev-vdW-DF2": [-2.6, -2.29, -2.0], "r²SCAN+rVV10": [-2.89, -2.59, -2.29], "optB88-vdW": [-2.47, -2.17, -1.87], "RPBE": [-1.11, -0.81, -0.51]}, "log10_rate_constant_per_s": {"rev-vdW-DF2": [-24.0, -16.5, -11.3], "r²SCAN+rVV10": [-27.1, -19.1, -13.5], "optB88-vdW": [-22.6, -15.4, -10.4], "RPBE": [-8.1, -3.4, -0.2], "range": [19.0, 15.7, 13.3], "range_without_RPBE": [4.5, 3.7, 3.1]}}, "in_rev-vdW-DF2": {"bonded": "W to 4 Si and 2 W; Cl to 1 Si; O to 1 Si and 1 W", "bonds_to_the_slab_Å": {"W1–Si(s)": [2.48, 2.52, 2.53, 2.65], "W1–W(s)": [3.07, 3.19], "Cl3–Si(s)": [2.25], "O4–Si(s)": [1.67], "O4–W(s)": [2.33]}, "own_bonds_Å": {"W1–Cl2": 2.38, "W1–Cl3": 2.56, "W1–O4": 2.07}, "bader_charge_e": -1.62, "bader_charges_e": {"W1": 0.91, "Cl2": -0.55, "Cl3": -0.62, "O4": -1.36}, "work_function_eV": {"clean": 4.63, "with_it": 4.99}, "d_band_centre_of_the_bonded_atoms_when_clean_eV": -0.31, "largest_move_of_a_slab_atom_Å": 0.37, "wavenumbers_cm-1": "61 75 87 133 138 151 158 241 262 307 389 647", "poses_and_their_eV_above_it_on_the_structures_mesh": [["W to 4 Si and 2 W; Cl to 1 Si; O to 1 Si and 1 W", 0.0], ["W to 4 Si and 2 W; O to 1 Si and 1 W", 0.12]], "structure_Å": "W1 0.00 0.00 0.72; Cl2 1.29 0.93 2.50; Cl3 -1.97 0.57 2.25; O4 1.35 -1.57 0.80; Si(s) -0.04 -0.19 -1.80; W(s) 2.42 -0.90 -1.15; W(s) -0.80 2.26 -1.20; Si(s) -1.60 -1.78 -0.43; Si(s) 1.61 1.48 -0.45; Si(s) -2.34 0.62 0.03; Si(s) 1.13 -2.94 -0.13"}, "doubts": ["Some of these results are doubtful; see the notes after them."], "notes_on_the_results": {"doubts": ["Each method takes the free molecule at its own lowest spin, with 0 unpaired electrons in rev-vdW-DF2, but 2 in r²SCAN+rVV10 and 2 in RPBE. On the surface they all began from rev-vdW-DF2's spin, so one that favours another may bind it too weakly, by up to several tenths of an eV.", "In DFT 1 of its 5 starts didn't stay whole, and the lowest of those became WOCl* + Cl*, so this minimum may be a high and short-lived one, whose energy is no guide to how strongly the face binds it."]}, "run_times": ["a search for a fragment's poses with the learned potential PET-MAD (88 atoms): 574 s on 16 vCPUs (AMD EPYC).", "relaxations with a learned potential, and not DFT (88 atoms): 8 s on one shared H100.", "rev-vdW-DF2 relaxation of a slab, 6 runs (84 to 88 atoms): 26 to 248 s each on 16 vCPUs (AMD EPYC, Intel Xeon).", "rev-vdW-DF2 single point on a slab, with a search for lower electronic states, 3 runs (84 to 88 atoms): 16 to 257 s each on 16 vCPUs (AMD EPYC).", "r²SCAN+rVV10 single point on a slab, with a search for lower electronic states, 2 runs (84 to 88 atoms): 82 to 129 s each on 16 vCPUs (AMD EPYC).", "optB88-vdW single point on a slab, with a search for lower electronic states, 2 runs (84 to 88 atoms): 29 to 48 s each on 16 vCPUs (AMD EPYC).", "RPBE single point on a slab, with a search for lower electronic states, 2 runs (84 to 88 atoms): 19 to 39 s each on 16 vCPUs (AMD EPYC).", "rev-vdW-DF2 force constants of an adsorbate by finite differences in the DFT code (88 atoms): 236 s on 16 vCPUs (AMD EPYC)."]}